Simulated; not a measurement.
{"formula": "Rb4MgU3O12", "space_group": "Im-3m", "property": "orbital make-up of the electronic states", "method": {"name": "r²SCAN, with Löwdin's projections of the states", "program": "our DFT code", "known_error": "In our tests on 61 crystals, our DFT code and VASP agreed within 0.05 eV on a centre and 1 point on a share nine times in ten, but another choice of orbitals often changes a share by 10 to 60% of itself, and typically moves a centre by 0.1 eV, or by 0.3 for an early metal's d and 0.7 for a metal's p."}, "notes": ["Our DFT code projects the states on free atoms' orbitals, made orthogonal by Löwdin's method, and our own script averages over energy, so counts and shares are approximate.", "A shell's centre is the mean energy of the middle 80% of its filled states, over all its element's atoms, and its marks are the means around their 10% and 90% points. Its count includes its share of the bonds, so a formally empty shell has one too.", "What a shell has below the lowest energy that is counted, as in the 2s bands of N, O and F, is left out, so its count can be short.", "Energies are from the valence-band top, and states are counted down to −12 eV, or −17 for Rb 4p. A shell may have gaps between its marks, so its centre is a mean and needn't be a level. Weight in a distant band can pull a mark far out, and the centre too.", "In reality the 5f states of U are much changed by spin–orbit coupling and by correlation, which are left out, so their figures are only a rough guide.", "The shares of the highest filled and the lowest empty state are means over any states that are degenerate with them. Those within 0.3 eV can differ, since a flatter band nearby can outweigh that state.", "The rest of the states lies in shells that aren't named, such as most elements' outer s, or in no orbital, as between the atoms. Most metals' empty p shells aren't projected on, so their neighbours' counts and shares take in part of that weight.", "The d shell of U is wide enough to take in part of the neighbours' states, so its weight in the filled states can be too high.", "These states are calculated without spin–orbit coupling, which would split Rb 4p.", "The remaining notes are on the crystal's structure and ground state.", "Where empty 5f levels set the gap, that in r²SCAN can be far narrower than a hybrid functional's, and we haven't tested it against measurement.", "With spin–orbit coupling a gap in r²SCAN is usually too narrow, so it needn't be nearer the real one than the gap without."], "structure": {"cell": {"a": 8.558}, "sites": [["Rb", "8c", 0.25, 0.25, 0.25], ["Mg", "2a", 0, 0, 0], ["U", "6b", 0, 0.5, 0.5], ["O", "12d", 0.25, 0, 0.5], ["O", "12e", 0.2684, 0, 0]], "relaxed_in": "r²SCAN", "starting_structure": "a calculated one from the Alexandria database"}, "values": {"filled_shells": {"Rb 4p": {"electrons_per_atom": 5.9, "centre_eV": -8.54, "lower_mark_eV": -8.7, "upper_mark_eV": -8.0}, "U 6d": {"electrons_per_atom": 1.7, "centre_eV": -2.8, "lower_mark_eV": -5.4, "upper_mark_eV": -1.6}, "U 5f": {"electrons_per_atom": 2.5, "centre_eV": -1.61, "lower_mark_eV": -2.6, "upper_mark_eV": -0.4}, "O 2p": {"electrons_per_atom": 4.7, "centre_eV": -1.71, "lower_mark_eV": -3.3, "upper_mark_eV": -0.3}}, "shares_within_0.3_eV_of_the_valence_band_top_percent": {"O 2p": 84, "U 5f": 8, "the rest": 7}, "shares_within_0.3_eV_of_the_conduction_band_bottom_percent": {"U 5f": 99, "the rest": 1}, "shares_of_the_highest_filled_state_percent": {"O 2p": 78, "U 5f": 13, "the rest": 9}, "shares_of_the_lowest_empty_state_percent": {"U 5f": 99, "the rest": 1}}, "ground_state": {"method": "r²SCAN", "program": "our DFT code", "energy_above_hull_meV_per_atom": 32, "magnetic_order": "none"}, "notes_on_the_results": {"notes": ["The highest energy at which Rb 4p holds most of the states is −8.32 eV, and the next band begins 4.05 eV above that."]}, "run_times": {"this_property": ["Our DFT code, r²SCAN single point with density of states (20 atoms, 4×4×4 k-mesh, 9×9×9 k-mesh for the density of states): 16 s on 16 vCPUs (Intel Xeon)."]}}